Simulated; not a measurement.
{"formula": "CsNa2Fe3(P2O7)2Cl", "space_group": "C2/c", "property": "a calculation that gave no result", "of": {"calculation": "magnetocrystalline anisotropy", "settings": {"functional": "r2SCAN", "self-consistent": false}}, "method": {"name": "magnetocrystalline anisotropy, for the crystal as relaxed in r²SCAN+U (U = 2.5 eV on Fe)", "program": "dft"}, "notes": ["The remaining notes are on the crystal's structure and ground state.", "In our tests on oxides, the gap in r²SCAN with a U missed measured ones by 0.5 eV on average, and was about as often too wide as too narrow.", "r²SCAN+U can choose the wrong magnetic order, or give one to a crystal that really has none."], "structure": {"cell": {"a": 20.914, "b": 5.235, "c": 13.769, "beta": 118.62}, "sites": [["Cs", "4a", 0, 0, 0], ["Na", "8f", 0.221, 0.0349, 0.1517], ["Fe", "4e", 0, 0.5625, 0.25], ["Fe", "8f", 0.1543, 0.0111, 0.8432], ["P", "8f", 0.12, 0.4863, 0.6748], ["P", "8f", 0.1587, 0.4761, 0.4928], ["O", "8f", 0.0416, 0.4966, 0.6519], ["O", "8f", 0.1081, 0.4762, 0.0509], ["O", "8f", 0.119, 0.3714, 0.8859], ["O", "8f", 0.158, 0.1885, 0.4738], ["O", "8f", 0.155, 0.7754, 0.214], ["O", "8f", 0.1685, 0.2979, 0.2457], ["O", "8f", 0.2324, 0.4187, 0.0734], ["Cl", "4e", 0, 0.0375, 0.25]], "relaxed_in": "r²SCAN+U (U = 2.5 eV on Fe)", "starting_structure": "a measured one from the Crystallography Open Database"}, "ground_state": {"method": "r²SCAN+U", "program": "dft", "energy_above_hull_meV_per_atom": 0, "magnetic_order": "antiferromagnetic"}, "notes_on_the_results": {"notes": ["The anisotropy is not settled, since the spins' response to spin–orbit coupling comes out unstable. An unstable response may be the method's fault, or the calculated collinear order may be no minimum."]}, "run_times": {"this_calculation": ["r²SCAN single point with force-theorem magnetic anisotropy, stopped by an error, 2 runs (100 atoms, 8 k-points, spin-polarised): 21 to 23 min each on 16 vCPUs (AMD EPYC).", "r²SCAN single point with force-theorem magnetic anisotropy, stopped by an error (100 atoms, 8 k-points, spin-polarised): 29 min on 32 vCPUs (AMD EPYC).", "Together these used 27 vCPU-hours."]}}